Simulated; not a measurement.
{"formula": "Y2Pt8As", "space_group": "Amm2", "property": "relaxed structure and formation energy", "method": {"name": "r²SCAN", "program": "our DFT code", "known_error": "On alloys and other crystals with few anions or none in our tests, it missed measured formation enthalpies by 0.05 eV per atom and volumes by 1.5% on average. Its competing phases and elements may have used any of our builds. Put on one zero, their energies agreed within 0.13 meV per atom in nine of ten, but about one magnetic run in fifty ended in another state."}, "notes": ["A learned potential took the relaxation's first steps, and DFT finished it. No distortion of lower symmetry was looked for, except any that an order of spins or orbitals brings, so the crystal may be unstable against one.", "The values with spin–orbit coupling rest on a further run, with no atom moved. All the others leave it out. In our tests on six compounds, our DFT code and VASP differed by 0.01 eV per atom on average in the coupling's effect on the formation energy.", "The hull is built from a list of measured and predicted phases of these elements, in the same method. Most of those were relaxed by a learned potential and then loosely by DFT, which in a few left the potential's cell as it was.", "In our tests the cohesive energies of 22 transition metals missed by 0.4 eV per atom on average, and a compound carries its elements' errors in proportion.", "The states at the Fermi level are averaged over about 0.1 eV.", "A label such as Pt1 counts that element's sites, in the structure's order.", "The formation energy is relative to hcp Y (ferromagnetic in r²SCAN, unlike the real metal; the moments lower that metal by about 40 meV per Y atom), fcc Pt and black As (not its usual form).", "Our list of phases has no other structure of this formula, so none was compared."], "structure": {"cell": {"a": 4.264, "b": 17.336, "c": 5.482}, "sites": [["Y", "4d", 0, 0.1285, 0], ["Pt", "2a", 0, 0, 0.4318], ["Pt", "2b", 0.5, 0, 0.101], ["Pt", "4d", 0, 0.2018, 0.4843], ["Pt", "4e", 0.5, 0.1127, 0.4469], ["Pt", "4e", 0.5, 0.2463, 0.7331], ["As", "2b", 0.5, 0, 0.6869]], "relaxed_in": "r²SCAN", "before_relaxation": {"source": "a calculated one, made by putting other elements into a structure from the Materials Project or the Crystallography Open Database and relaxing it with the learned potential PET-OMat", "space_group": "Amm2", "cell": {"a": 4.283, "b": 17.517, "c": 5.516}, "sites": [["Y", "4d", 0, 0.1291, 0], ["Pt", "2a", 0, 0, 0.4249], ["Pt", "2b", 0.5, 0, 0.0971], ["Pt", "4d", 0, 0.2012, 0.488], ["Pt", "4e", 0.5, 0.1129, 0.44], ["Pt", "4e", 0.5, 0.2451, 0.7385], ["As", "2b", 0.5, 0, 0.6814]]}}, "values": {"formation_energy_eV_per_atom": -0.853, "energy_above_hull_meV_per_atom": 24, "cohesive_energy_eV_per_atom": 5.99, "band_gap_eV": 0.0, "states_at_fermi_level_per_eV_per_atom": 0.4, "unenhanced_sommerfeld_coefficient_mJ_per_K2_per_mol_of_atoms": 0.95, "density_g_per_cm3": 14.86, "volume_Å3_per_atom": 18.42, "magnetic_order": "none", "formation_energy_with_spin_orbit_eV_per_atom": -0.822, "band_gap_with_spin_orbit_eV": 0.0, "states_at_fermi_level_with_spin_orbit_per_eV_per_atom": 0.43, "dimensions_of_bonding": 3, "is_polar": true, "nearest_neighbours_Å": {"Pt–As": 2.27, "Pt–Pt": 2.64, "Y–Pt": 2.94}, "neighbours": {"Y": "12 Pt at 2.94 to 3.30 Å and 2 As at 3.53 Å", "Pt1": "2 As at 2.55 Å, 6 Pt (2 at 2.80 and 4 at 2.89 Å) and 2 Y at 3.25 Å", "Pt2": "1 As at 2.27 Å, 4 Pt (2 at 2.72 and 2 at 2.80 Å) and 4 Y at 3.13 Å", "Pt3": "8 Pt (6 at 2.64 to 2.69 and 2 at 3.21 Å) and 3 Y (2 at 2.94 and 1 at 3.10 Å)", "Pt4": "1 As at 2.36 Å, 7 Pt at 2.64 to 2.89 Å and 2 Y at 3.26 Å", "Pt5": "8 Pt at 2.65 to 2.80 Å and 4 Y at 3.30 Å [distorted icosahedron]", "As": "5 Pt (1 at 2.27, 2 at 2.36 and 2 at 2.55 Å) and 4 Y at 3.53 Å"}, "lowest_mixture_of_other_formulas": [{"formula": "YPt5As", "space_group": "P4/mmm", "share_of_atoms": 0.636, "formation_energy_eV_per_atom": -0.775, "structure_is_from": "OQMD"}, {"formula": "YPt3", "space_group": "Pm-3m", "share_of_atoms": 0.364, "formation_energy_eV_per_atom": -1.057, "structure_is_from": "the Materials Project"}], "energy_above_that_mixture_meV_per_atom": 24}, "notes_on_the_results": {"notes": ["No lower state came from starting with parallel spins."]}, "run_times": {"relaxation_and_ground_state": ["The learned potential PET-MAD, first guess at the structure, which DFT may not use (11 atoms): 12 s on 4 vCPUs (AMD EPYC).", "Our DFT code, r²SCAN single point, 5 runs (11 atoms): from 9 s (48 k-points, spin-polarised) to 45 s (432 k-points) on 4 vCPUs, summing to 2.3 min.", "Our DFT code, r²SCAN relaxation (11 atoms, 224 k-points, 6 steps): 21 s on 16 vCPUs (AMD EPYC).", "Our DFT code, r²SCAN single point with band energies (11 atoms, 240 k-points, bands at 182 k-points): 20 s on 16 vCPUs (AMD EPYC).", "Our DFT code, r²SCAN single point with density of states (11 atoms, 96 k-points, 768-point k-mesh for the density of states): 16 s on 16 vCPUs (AMD EPYC).", "Our DFT code, r²SCAN+SOC single point with density of states (11 atoms, 96 k-points, 768-point k-mesh for the density of states): 48 s on 16 vCPUs (Intel Xeon).", "Together these used 38 vCPU-minutes."]}}